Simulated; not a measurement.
{"step": "Ti(CH3NCH2)(N(CH3)2)* → Ti(N(CH3)2)* + CH3NCH2*", "face": "C49-TiSi₂(021)", "about": "Part of a network of reactions for the thermal atomic layer deposition of TiSi2 on itself. The slab was cut from the crystal at rev-vdW-DF2's lattice (a = 3.537, b = 13.585, c = 3.572 Å), and is 8.6 Å thick, with its lowest 56% of atoms held and Si outermost. In rev-vdW-DF2 it had the lowest surface energy, by only 0.1%, of 34 endings of 9 low-index faces that aren't polar, each in its smallest cell, at chemical potentials midway between those of the film's equilibria with its two neighbouring solids. In rev-vdW-DF2's tests of this slab with Cl, CO and an adatom, a finer k-mesh than the energies' moved an energy of adsorption by up to 0.010 eV (0.7%), a wider cell (where the site was the same) by 0.01 eV (0.8%), and more held layers by 0.04 eV (3.3%), where the percentages are of those energies' mean size. By rev-vdW-DF2's static energies this ending would take up more Si even at the film's Si-poor limit, so a lone fragment here binds to a face that would probably be partly covered. The solid TiSi2 of a cycle's reactions is the usual form, against which this one's static energy is -0.015 eV an atom in rev-vdW-DF2. The film is taken to be this form of the crystal, though it may grow in another, or be amorphous.", "method": "Plane-wave PAW DFT in our DFT code. rev-vdW-DF2 made the structures and vibrations, from starts that learned potentials proposed, and r²SCAN+rVV10, optB88-vdW and RPBE are single points on those structures. optB88-vdW is close kin to rev-vdW-DF2, so their agreement shows little, and RPBE has no dispersion, so it binds large fragments too weakly. A star marks what is adsorbed. Each fragment is alone in its cell on a clean face, where a film that grows is crowded and rough. Energies are electronic, with no zero-point energy unless they say so. The slab is Ti30Si60, with its lowest 50 atoms held, in a cell of 1.36 nm² by 27.5 Å, with a dipole correction. Its k-mesh is 2×2 shifted for structures and 3×3 for energies, which are extrapolated from a Gaussian smearing of 0.2 eV. Each energy had a search for lower electronic states. rev-vdW-DF2's also tested for a magnet, and the other methods have spin only where it found one. Wavenumbers are with the slab held still, so by the reduced mass the stretch of a bond to one of its atoms is too low, by up to about half where that atom is much the lighter. Reactants and products are each at their lowest found, and apart, from runs that aren't among those timed here. Atoms count as bonded within 1.22 times the sum of their covalent radii plus 0.1 Å, and hollows of different stacking aren't told apart.", "search": "The learned potential PET-MAD began 18 scans and 40 guesses with the bonds half made, and refined the lowest, which it also tried at 24 other places. Another learned potential climbed from 32 copies of the lowest tops. DFT tried 3 of the lowest paths, and a lower one may exist. Moves between sites and conformers are taken to be faster than the step. One calculator jumped between all these structures, which is the likely cause of any warning on its trajectory's energy.", "known_errors": ["Against 15 barriers of small molecules on Ru, Rh, Ir and NiAl, derived from measurements (three are those of functionals that match molecular beams, one of them RPBE), the mean absolute error was 0.41 eV (46% of the mean size) in rev-vdW-DF2, 0.50 (55%) in r²SCAN+rVV10, 0.35 (39%) in optB88-vdW and 0.16 (18%) in RPBE. On average rev-vdW-DF2 put the 7 from the gas 0.56 eV (77%) too low, the 5 splittings on the surface 0.29 eV (31%) too low and the 3 recombinations 0.28 eV (22%) too high. In rev-vdW-DF2, 29 differences between them of over 0.2 eV (0.87 on average) were 58% off, and 86% had the right sign. So rev-vdW-DF2 missed our pass mark (0.2 eV and 25%, with differences under 50% off and 85% right in sign). RPBE met it. Trends between faces are barely tested. No measured case had a halogen, a precursor or a large ligand, or was on Mo or a silicide.", "In all 26 whole reactions that were checked against tabulated enthalpies (of metal halides, carbonyls and RuO₄), all four methods put the way from the gaseous precursor to the film too far uphill, by a mean 1.6 to 1.9 eV a molecule (47% to 57% of the mean size). Their spread doesn't show this error, and how it's shared among the steps is unknown.", "A random 162 steps were searched again on PET-MAD alone, about three times as hard and from another seed. In rev-vdW-DF2 its top was over 0.1 eV lower (about 14% of a typical barrier) in 24, and that much higher in 11. Only 10 of the lower ones were converged saddles that lead to the products, and those were at most 0.5 eV lower.", "As a test of the program alone, VASP made r²SCAN+rVV10 single points on the same structures for 1099 steps of smaller fragments without spin. Its barriers differed from our DFT code's by a mean 0.004 eV (0.6% of their mean size), and by at most 0.03."], "outcome": "The top is a saddle that was converged on DFT's forces, with a negative curvature along its mode. DFT relaxations from its two sides gave the structures before and after it. Those could stop at 0.05 eV/Å, so either may be a shelf and no true minimum.", "top_above_the_reactants_eV": {"rev-vdW-DF2": 0.92, "r²SCAN+rVV10": 1.02, "optB88-vdW": 0.92, "RPBE": 0.89, "range": "0.13 eV, 14% of their mean size (0.10 eV without RPBE)"}, "reaction_energy_eV": {"rev-vdW-DF2": 0.08, "r²SCAN+rVV10": 0.08, "optB88-vdW": 0.09, "RPBE": -0.02, "range": "0.11 eV, of values near zero (0.01 eV without RPBE)", "signs": "too near zero to tell"}, "rates": {"about": "By transition-state theory, at kT/h over the highest in free energy of the top and the two sides, with no tunnelling, diffusion or count of equivalent paths. Where two fragments meet, a constant is per site, and is to be multiplied by both coverages. The adsorbate's atoms vibrate harmonically on a rigid slab, with imaginary modes and those under 50 cm⁻¹ raised to that, which understates the entropy of what is loosely bound.", "°C": [200, 300, 400], "forward": {"rev-vdW-DF2_zero_point_change_to_the_top_eV": -0.04, "rev-vdW-DF2_prefactor_over_the_top_at_300_°C_per_s": "2.6e+13", "log10_rate_constant_per_s": {"rev-vdW-DF2": [4.0, 5.7, 6.9], "r²SCAN+rVV10": [2.9, 4.8, 6.1], "optB88-vdW": [4.0, 5.7, 6.9], "RPBE": [4.3, 6.0, 7.1], "range": [1.4, 1.2, 1.0], "range_without_RPBE": [1.1, 0.9, 0.8]}}, "backward": {"rev-vdW-DF2_zero_point_change_to_the_top_eV": -0.03, "rev-vdW-DF2_prefactor_over_the_top_at_300_°C_per_s": "4.7e+12", "log10_rate_constant_per_s": {"rev-vdW-DF2": [4.0, 5.5, 6.6], "r²SCAN+rVV10": [2.9, 4.6, 5.9], "optB88-vdW": [4.1, 5.6, 6.7], "RPBE": [3.3, 4.9, 6.1], "range": [1.2, 1.0, 0.8], "range_without_RPBE": [1.2, 1.0, 0.8]}}}, "in_rev-vdW-DF2": {"apart": {"Ti(CH3NCH2)(N(CH3)2)*": "Ti to 4 Si and 2 Ti; C to 1 Si; N to 1 Si", "Ti(N(CH3)2)*": "Ti to 4 Si and 2 Ti", "CH3NCH2*": "C to 1 Si; N to 1 Si and 1 Ti"}, "along_the_path": {"before": {"eV_against_the_top_on_the_structures_mesh": -0.84, "parting_Ti1–N5_Å": 2.07, "bonded": "Ti to 3 Si and 2 Ti; C to 1 Si; N to 1 Ti"}, "top": {"eV_against_the_top_on_the_structures_mesh": 0.0, "parting_Ti1–N5_Å": 2.65, "bonded": "Ti to 4 Si and 2 Ti; C to 1 Si; N to 1 Si and 1 Ti"}, "after": {"eV_against_the_top_on_the_structures_mesh": -0.21, "parting_Ti1–N5_Å": 3.41, "bonded": "Ti to 4 Si and 2 Ti; C to 1 Si; N to 1 Si and 1 Ti"}}, "at_the_top": {"bonds_to_the_slab_Å": {"Ti1–Si(s)": [2.49, 2.58, 2.73, 3.06], "Ti1–Ti(s)": [2.81, 2.96], "C2–Si(s)": [1.95], "N5–Si(s)": [2.01], "N5–Ti(s)": [2.34]}, "own_bonds_Å": {"C2–N5": 1.5, "N5–C6": 1.49, "Ti1–N14": 1.91, "C10–N14": 1.45, "N14–C15": 1.45}, "bader_charge_e": -0.34, "bader_charges_e": {"Ti1": 1.36, "C2": -0.34, "N5": -1.29, "C6": 0.27, "C10": 0.32, "N14": -1.11, "C15": 0.34}, "work_function_eV": {"clean": 4.95, "with_it": 4.03}, "d_band_centre_of_the_bonded_atoms_when_clean_eV": 1.01, "largest_move_of_a_slab_atom_Å": 0.22, "wavenumbers_cm-1": "168i 41 53 70 102 118 138 170 195 210 212 225 243 264 304 305 328 354 550 577 689 838 922 1010 1035 1046 1072 1093 1098 1123 1137 1175 1227 1379 1382 1402 1404 1412 1422 1428 1429 1444 1449 2864 2869 2882 2906 2907 2916 2926 2950 2982 3000 3014", "structure_Å": "Ti1 0.00 0.00 0.77; C2 1.14 2.62 1.68; H3 1.24 1.88 2.50; H4 1.43 3.61 2.09; N5 -0.26 2.61 1.16; C6 -1.28 2.58 2.24; H7 -1.15 3.45 2.91; H8 -1.18 1.67 2.84; H9 -2.28 2.62 1.80; C10 1.26 -0.91 3.18; H11 1.39 -0.35 4.12; H12 2.09 -0.63 2.50; H13 1.38 -1.99 3.39; N14 -0.03 -0.63 2.57; C15 -1.15 -1.09 3.37; H16 -1.14 -0.61 4.37; H17 -1.11 -2.18 3.52; H18 -2.10 -0.84 2.88; Si(s) -0.24 -0.45 -1.91; Ti(s) 2.29 -0.24 -1.09; Ti(s) -0.39 2.05 -1.11; Si(s) 0.62 -2.26 -0.31; Si(s) -2.24 0.06 -0.30; Si(s) 2.12 2.10 0.09; Si(s) -0.55 4.30 0.10"}}, "run_times": ["a search for a fragment's poses with the learned potential PET-MAD (108 atoms): 1,275 s on 16 vCPUs (AMD EPYC).", "a search for a step's saddles with the learned potential PET-MAD (108 atoms): 2,262 s on 16 vCPUs (Intel Xeon).", "rev-vdW-DF2 search for a saddle and its ends in our DFT code, with the learned potential PET-MAD choosing the steps, 2 runs (108 atoms): 963 to 970 s each on 16 vCPUs (AMD EPYC, Intel Xeon).", "rev-vdW-DF2 relaxation of a slab in our DFT code (90 atoms): 52 s on 16 vCPUs (Intel Xeon).", "rev-vdW-DF2 single point on a slab in our DFT code, with a search for lower electronic states, 3 runs (90 to 108 atoms): 22 to 347 s each on 16 vCPUs (AMD EPYC).", "r²SCAN+rVV10 single point on a slab in our DFT code, with a search for lower electronic states, 2 runs (90 to 108 atoms): 124 to 175 s each on 16 vCPUs (AMD EPYC).", "optB88-vdW single point on a slab in our DFT code, with a search for lower electronic states, 2 runs (90 to 108 atoms): 68 to 72 s each on 16 vCPUs (AMD EPYC, Intel Xeon).", "RPBE single point on a slab in our DFT code, with a search for lower electronic states, 2 runs (90 to 108 atoms): 38 to 100 s each on 16 vCPUs (AMD EPYC, Intel Xeon).", "searches for saddles and their ends with a learned potential, and not DFT (108 atoms): 50 s on one shared H100.", "rev-vdW-DF2 force constants of an adsorbate by finite differences in our DFT code, 3 runs (108 atoms): 500 to 679 s each on 16 vCPUs (AMD EPYC)."]}